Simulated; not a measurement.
{"material": "amorphous C₇₅H₂₅ at 1.807 g/cm³", "nominal_atomic_percent": {"C": 75.0, "H": 25.0}, "how_its_cells_were_made": "Learned potentials (NEPs) cooled 6 melts of about 120 atoms (starting temperature 4000 K) at 35 to 140 K/ps, at the stated density. Of several coolings of each, the amorphous one of lowest energy was annealed by the learned potential PET-MAD. The amorphous ones were 6 from NEP89. VASP, in r²SCAN+rVV10 without spin, then relaxed each glass's atoms at 0 K. Springs hindered gas molecules from forming while it was hot. The density is an input. So fast a quench leaves far more dangling bonds than a real film has, and the composition may really crystallise or unmix.", "cell": "Number 5 of 6. One cell's values scatter about the glass's.", "atoms_in_the_cell": {"C": 90, "H": 30}, "structure": {"method": "A learned potential's quench, last relaxed in r²SCAN+rVV10 by our DFT code.", "cubic_cell_side_angstrom": 10.07, "positions_angstrom": {"C": [[7.01, 1.21, 9.61], [0.69, 6.92, 0.24], [9.38, 1.43, 9.49], [3.09, 8.98, 8.5], [9.33, 5.6, 2.24], [0.35, 4.81, 8.04], [7.09, 7.65, 4.81], [4.06, 4.53, 5.46], [5.31, 2.83, 8.65], [3.16, 9.51, 2.81], [1.16, 4.78, 9.19], [0.39, 2.32, 2.25], [9.12, 6.98, 2.0], [2.98, 3.88, 0.47], [5.94, 5.55, 1.87], [8.77, 3.76, 5.92], [2.83, 7.98, 9.53], [0.79, 9.88, 1.72], [9.98, 2.53, 3.62], [8.28, 0.83, 0.02], [6.8, 6.9, 5.91], [7.89, 3.16, 4.88], [4.27, 6.35, 7.42], [9.85, 9.13, 1.16], [7.4, 7.22, 7.24], [9.15, 2.29, 8.43], [9.64, 8.86, 6.35], [2.09, 3.66, 4.25], [7.22, 7.06, 3.52], [1.07, 7.95, 8.01], [6.23, 6.44, 0.64], [4.69, 4.57, 4.2], [8.12, 4.15, 7.22], [2.8, 3.93, 5.49], [6.75, 2.23, 8.65], [8.17, 0.09, 2.55], [1.81, 9.84, 6.57], [0.76, 3.61, 1.65], [0.14, 4.87, 1.45], [8.97, 5.31, 8.03], [6.42, 5.92, 3.16], [6.32, 1.62, 2.95], [3.63, 1.13, 7.56], [0.58, 9.72, 5.88], [1.89, 9.23, 2.35], [4.97, 6.74, 9.89], [2.66, 0.91, 6.56], [0.05, 3.84, 5.73], [7.41, 8.81, 7.23], [5.37, 0.58, 2.67], [8.24, 7.71, 2.88], [7.92, 2.84, 8.08], [4.13, 4.24, 2.99], [2.93, 3.5, 8.02], [4.81, 5.41, 6.36], [3.99, 0.62, 2.62], [4.86, 4.64, 1.82], [8.58, 2.08, 4.06], [2.36, 4.02, 9.21], [8.3, 5.37, 9.39], [1.54, 7.52, 9.29], [2.21, 3.72, 1.63], [3.89, 0.04, 8.47], [0.73, 1.39, 10.03], [0.67, 3.32, 4.47], [9.87, 7.75, 7.35], [4.38, 4.13, 0.56], [8.24, 9.1, 3.39], [0.68, 5.54, 0.3], [3.78, 7.4, 0.45], [2.0, 8.89, 7.57], [7.25, 6.21, 9.58], [8.88, 6.75, 7.44], [4.08, 2.49, 8.01], [3.75, 8.43, 3.61], [8.3, 9.13, 6.08], [0.67, 1.24, 1.46], [5.35, 3.77, 9.7], [7.6, 9.08, 4.77], [0.87, 4.25, 6.87], [3.04, 7.55, 4.33], [5.81, 5.37, 4.28], [6.64, 6.73, 8.39], [2.78, 3.76, 2.97], [5.24, 6.65, 8.53], [7.67, 1.37, 3.07], [2.21, 3.83, 6.82], [8.46, 9.82, 1.08], [5.92, 5.82, 5.63], [9.93, 7.68, 1.09]], "H": [[5.82, 9.66, 2.63], [5.93, 2.56, 3.31], [2.46, 1.67, 5.82], [1.96, 7.6, 4.42], [7.83, 9.16, 8.17], [4.61, 0.2, 9.27], [6.15, 0.77, 0.04], [1.64, 8.18, 2.51], [3.35, 5.98, 7.86], [4.83, 8.36, 3.66], [7.74, 9.03, 0.8], [3.54, 6.77, 4.88], [7.51, 3.95, 4.22], [3.99, 7.27, 6.89], [4.2, 8.16, 1.11], [6.55, 7.4, 1.08], [3.49, 1.57, 2.48], [6.39, 9.18, 7.11], [6.99, 2.74, 5.35], [7.13, 4.57, 7.02], [8.79, 1.27, 4.79], [8.52, 4.6, 0.04], [1.32, 0.58, 9.59], [0.32, 0.39, 5.14], [10.03, 2.64, 7.92], [8.9, 5.15, 3.13], [1.19, 2.33, 9.73], [6.34, 3.99, 10.05], [3.25, 6.71, 1.12], [6.73, 9.75, 4.79]]}}, "density": {"method": "It's an input.", "g_per_cm3": 1.81}, "pressure": {"method": "The static pressure at that density, in r²SCAN+rVV10 by our DFT code.", "known_error": "It was within 1.5 GPa of VASP's in 19 films. It depends on the quench, and isn't a prediction of a deposited film's stress.", "gpa": -0.8}, "thermal_conductivity": {"method": "Calculated by the harmonic theory of Allen and Feldman, in r²SCAN+rVV10 without spin, by our plane-wave PAW DFT code. That relaxed the cell's atoms again at its volume, to 0.003 eV/Å, and found its force constants by perturbation theory, at 500 eV and the k-point (¼, ¼, ¼). They were interpolated to 4×4×4 wavevectors. The long-ranged forces of the Born charges are left out in this cell, where the filled and empty levels at that k-point, which may be a defect's, lie within 0.5 eV, and the levels there are smeared by 0.05 eV. A mode's diffusivity sums its couplings to the others by the heat flux, and we gave that sum's delta function a Gaussian's standard deviation of 2.6 meV, which is four spacings of the lower half of the modes. The modes have Bose–Einstein statistics, and the structure is frozen at every temperature. Anharmonicity, the long free paths of sound waves, any electrons' heat and a film's interfaces are left out.", "known_error": "It failed its check, and can read far too low. For 17 films of silicon nitride, silicon and carbon at room temperature, it gave a median 0.7 of the measured value, and 0.4 to 1.0 for eight in ten. It told them apart no better than one constant does. Hydrogenated silicon came out at a third of the measured value, and a bulk diamond-like carbon at under a tenth. Three carbon films read 0.8 to 1.5 at room temperature, and 0.4 to 0.9 at 100 K.", "cautions": ["Some of these results are doubtful; see the notes after them."], "at_300_k_w_per_m_k": 1.2, "along_x_y_and_z_at_300_k_w_per_m_k": [1.4, 0.899, 1.29], "by_temperature_w_per_m_k": {"100 K": 0.359, "150 K": 0.6, "200 K": 0.825, "250 K": 1.03, "300 K": 1.2, "400 K": 1.46, "500 K": 1.63, "600 K": 1.75}, "notes_on_the_results": {"cautions": ["In this cell, halving or doubling the Gaussian changes the value at 100 K by 10%."]}}, "run_times": ["r²SCAN+rVV10 relaxation, perturbation theory and Allen–Feldman sums in our DFT code (120 atoms): 478 s on 16 vCPUs (AMD EPYC)."]}